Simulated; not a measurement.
{"series": "C as an interstitial at the interfaces of Al3Sc (L12)", "what_changes": "the other material or the faces that meet", "about": "These values are gathered from the members' own records, and the series may have further members that aren't given here. A pair of members is compared in the methods that have both. The methods disagree on it if two put it in opposite orders, each by more than any stated margin, and it's otherwise too close to tell if one is within that margin. Signs are counted likewise. A percentage is null where the mean size is within the margin. Agreement between methods doesn't show that they're right.", "quantities": [{"quantity": "segregation energy, in eV: the guest's lowest form at the interface less its lowest in the bulk, so negative where it's bound", "methods_and_checks": [{"for": ["coincidence interface of Al3Sc(111) with two sheets of graphene"], "about": "r²SCAN+rVV10 relaxations, from a learned potential's search, with the other methods as single points on those structures, scaled to their own lattices. They're at 0 K, with one guest in a small periodic cell. A guest is kept to its named sort of site, in the bulk too, though it may prefer another. In our tests on 6 cases at interfaces, twice the area moved the lowest segregation energy by 0.04 eV on average (8% of the mean size, and at most 0.11 eV), and the change in the work of separation by 0.07 eV on average (8% of the mean size, and at most 0.18 eV). Harder searches on other potentials found a form over 0.05 eV lower, in the bulk or at the interface, in none of 20 random cases, and on the faces in 4 of 20. None of those tests had a compound wire or SiO2. An added guest in a conducting compound has many forms. Too few measurements could be compared to pass or fail our segregation energies at interfaces. Against the only one, a loosely measured enthalpy at Al's interface with Al₂O₃, r²SCAN bound the guest too weakly, by 57% of the measured size."}, {"for": ["coincidence interface of Al3Sc(111) with Si-terminated 3C-SiC(111)", "coincidence interface of Al3Sc(111) with Ti(0001)", "coincidence interface of Al3Sc(111) with N-terminated wurtzite AlN(000-1)", "metastable form of the coincidence interface of Al3Sc(111) with N-terminated wurtzite AlN(000-1)", "coincidence interface of Al3Sc(111) with Ru(0001)", "coincidence interface of Al3Sc(111) with Ti-terminated TiN(111)", "coincidence interface of Al3Sc(111) with Ta-terminated WC-type TaN(0001)", "coincidence interface of Al3Sc(111) with N-terminated TiN(111)", "coincidence interface of Al3Sc(111) with N-terminated WC-type TaN(0001)", "coincidence interface of Al3Sc(111) with O-terminated α-quartz SiO2(0001)"], "about": "r²SCAN relaxations, from a learned potential's search, with the other methods as single points on those structures, scaled to their own lattices. They're at 0 K, with one guest in a small periodic cell. A guest is kept to its named sort of site, in the bulk too, though it may prefer another. In our tests on 6 cases at interfaces, twice the area moved the lowest segregation energy by 0.04 eV on average (8% of the mean size, and at most 0.11 eV), and the change in the work of separation by 0.07 eV on average (8% of the mean size, and at most 0.18 eV). Harder searches on other potentials found a form over 0.05 eV lower, in the bulk or at the interface, in none of 20 random cases, and on the faces in 4 of 20. None of those tests had a compound wire or SiO2. An added guest in a conducting compound has many forms. Too few measurements could be compared to pass or fail our segregation energies at interfaces. Against the only one, a loosely measured enthalpy at Al's interface with Al₂O₃, r²SCAN bound the guest too weakly, by 57% of the measured size."}, {"for": ["coincidence interface of Al3Sc(111) with hcp Co(0001)"], "about": "A guest is kept to its named sort of site, in the bulk too, though it may prefer another. In our tests on 6 cases at interfaces, twice the area moved the lowest segregation energy by 0.04 eV on average (8% of the mean size, and at most 0.11 eV), and the change in the work of separation by 0.07 eV on average (8% of the mean size, and at most 0.18 eV). Harder searches on other potentials found a form over 0.05 eV lower, in the bulk or at the interface, in none of 20 random cases, and on the faces in 4 of 20. None of those tests had a compound wire or SiO2. An added guest in a conducting compound has many forms. Too few measurements could be compared to pass or fail our segregation energies at interfaces. Against the only one, a loosely measured enthalpy at Al's interface with Al₂O₃, r²SCAN bound the guest too weakly, by 57% of the measured size."}], "members": [{"member": "coincidence interface of Al3Sc(111) with two sheets of graphene", "r²SCAN+rVV10": -0.64, "rev-vdW-DF2": -0.61, "RPBE+D4": -0.62}, {"member": "coincidence interface of Al3Sc(111) with Si-terminated 3C-SiC(111)", "r²SCAN": -0.76, "PBEsol": -0.48, "RPBE": -0.61}, {"member": "coincidence interface of Al3Sc(111) with Ti(0001)", "r²SCAN": -1.43, "PBEsol": -1.4, "RPBE": -1.29}, {"member": "coincidence interface of Al3Sc(111) with hcp Co(0001)"}, {"member": "coincidence interface of Al3Sc(111) with N-terminated wurtzite AlN(000-1)", "r²SCAN": -1.31, "PBEsol": -1.15, "RPBE": -1.08}, {"member": "metastable form of the coincidence interface of Al3Sc(111) with N-terminated wurtzite AlN(000-1)", "note": "The clean interface is only metastable. ", "r²SCAN": -1.68, "PBEsol": -1.51, "RPBE": -1.44}, {"member": "coincidence interface of Al3Sc(111) with Ru(0001)", "note": "In PBEsol and RPBE, at the interface, there's no value. Another form or spin state lies over 0.05 eV below r²SCAN's lowest there, in those methods.", "r²SCAN": -0.53}, {"member": "coincidence interface of Al3Sc(111) with Ti-terminated TiN(111)", "r²SCAN": -0.68, "PBEsol": -0.71, "RPBE": -0.62}, {"member": "coincidence interface of Al3Sc(111) with Ta-terminated WC-type TaN(0001)", "r²SCAN": -0.63, "PBEsol": -0.72, "RPBE": -0.61}, {"member": "coincidence interface of Al3Sc(111) with N-terminated TiN(111)", "r²SCAN": -0.12, "PBEsol": -0.1, "RPBE": -0.1}, {"member": "coincidence interface of Al3Sc(111) with N-terminated WC-type TaN(0001)", "r²SCAN": -0.09, "PBEsol": -0.08, "RPBE": -0.08}, {"member": "coincidence interface of Al3Sc(111) with O-terminated α-quartz SiO2(0001)", "note": "A form that counts at the interface moves three or more of the host's atoms by over 0.6 Å in this narrow cell, so its energy may depend on the coverage. ", "r²SCAN": -1.42, "PBEsol": -1.26, "RPBE": -1.24}]}, {"quantity": "change in the ideal work of separation, in eV for each guest, when the interface is parted into two free faces, with the guest on the face of the wire", "methods_and_checks": [{"for": ["coincidence interface of Al3Sc(111) with two sheets of graphene"], "about": "r²SCAN+rVV10 relaxations, from a learned potential's search, with the other methods as single points on those structures, scaled to their own lattices. They're at 0 K, with one guest in a small periodic cell. A guest is kept to its named sort of site, in the bulk too, though it may prefer another. In our tests on 6 cases at interfaces, twice the area moved the lowest segregation energy by 0.04 eV on average (8% of the mean size, and at most 0.11 eV), and the change in the work of separation by 0.07 eV on average (8% of the mean size, and at most 0.18 eV). Harder searches on other potentials found a form over 0.05 eV lower, in the bulk or at the interface, in none of 20 random cases, and on the faces in 4 of 20. None of those tests had a compound wire or SiO2. An added guest in a conducting compound has many forms. This sort missed its lab check, of the sign of a guest's effect on adhesion. With the guest in the lowest form that counted on either face, r²SCAN (in some cases r²SCAN+rVV10) had the right sign in 12 of 13 cases where it lowers a measured adhesion, and in 6 of 11 where it raises one (3 of 11 before we found values on oxides' faces unsound, and stopped counting them). With the guest kept on the wire's face those were 9 of 13 and 9 of 11. Most of the measurements are loose, and a bare face can be far more reactive than a real one."}, {"for": ["coincidence interface of Al3Sc(111) with Si-terminated 3C-SiC(111)", "coincidence interface of Al3Sc(111) with Ti(0001)", "coincidence interface of Al3Sc(111) with N-terminated wurtzite AlN(000-1)", "metastable form of the coincidence interface of Al3Sc(111) with N-terminated wurtzite AlN(000-1)", "coincidence interface of Al3Sc(111) with Ru(0001)", "coincidence interface of Al3Sc(111) with Ti-terminated TiN(111)", "coincidence interface of Al3Sc(111) with Ta-terminated WC-type TaN(0001)", "coincidence interface of Al3Sc(111) with N-terminated TiN(111)", "coincidence interface of Al3Sc(111) with N-terminated WC-type TaN(0001)", "coincidence interface of Al3Sc(111) with O-terminated α-quartz SiO2(0001)"], "about": "r²SCAN relaxations, from a learned potential's search, with the other methods as single points on those structures, scaled to their own lattices. They're at 0 K, with one guest in a small periodic cell. A guest is kept to its named sort of site, in the bulk too, though it may prefer another. In our tests on 6 cases at interfaces, twice the area moved the lowest segregation energy by 0.04 eV on average (8% of the mean size, and at most 0.11 eV), and the change in the work of separation by 0.07 eV on average (8% of the mean size, and at most 0.18 eV). Harder searches on other potentials found a form over 0.05 eV lower, in the bulk or at the interface, in none of 20 random cases, and on the faces in 4 of 20. None of those tests had a compound wire or SiO2. An added guest in a conducting compound has many forms. This sort missed its lab check, of the sign of a guest's effect on adhesion. With the guest in the lowest form that counted on either face, r²SCAN (in some cases r²SCAN+rVV10) had the right sign in 12 of 13 cases where it lowers a measured adhesion, and in 6 of 11 where it raises one (3 of 11 before we found values on oxides' faces unsound, and stopped counting them). With the guest kept on the wire's face those were 9 of 13 and 9 of 11. Most of the measurements are loose, and a bare face can be far more reactive than a real one."}, {"for": ["coincidence interface of Al3Sc(111) with hcp Co(0001)"], "about": "A guest is kept to its named sort of site, in the bulk too, though it may prefer another. In our tests on 6 cases at interfaces, twice the area moved the lowest segregation energy by 0.04 eV on average (8% of the mean size, and at most 0.11 eV), and the change in the work of separation by 0.07 eV on average (8% of the mean size, and at most 0.18 eV). Harder searches on other potentials found a form over 0.05 eV lower, in the bulk or at the interface, in none of 20 random cases, and on the faces in 4 of 20. None of those tests had a compound wire or SiO2. An added guest in a conducting compound has many forms. This sort missed its lab check, of the sign of a guest's effect on adhesion. With the guest in the lowest form that counted on either face, r²SCAN (in some cases r²SCAN+rVV10) had the right sign in 12 of 13 cases where it lowers a measured adhesion, and in 6 of 11 where it raises one (3 of 11 before we found values on oxides' faces unsound, and stopped counting them). With the guest kept on the wire's face those were 9 of 13 and 9 of 11. Most of the measurements are loose, and a bare face can be far more reactive than a real one."}], "members": [{"member": "coincidence interface of Al3Sc(111) with two sheets of graphene", "note": "In r²SCAN+rVV10, on the faces, the final single point has forces of up to 0.38 eV/Å, so the form may lie somewhat lower.", "r²SCAN+rVV10": 0.01, "rev-vdW-DF2": 0.01, "RPBE+D4": 0.03}, {"member": "coincidence interface of Al3Sc(111) with Si-terminated 3C-SiC(111)", "note": "In r²SCAN, PBEsol and RPBE, on the faces, the cell without the guest is magnetic, and the guest can change its moments. The clean Al3Sc parts more easily within itself, so this isn't where the joint would break, and its own atoms may also gain by staying on the other face. ", "r²SCAN": 0.09, "PBEsol": -0.16, "RPBE": 0.04}, {"member": "coincidence interface of Al3Sc(111) with Ti(0001)", "note": "A form on the faces that relaxed about 1.2 eV lower isn't counted, since in it the guest has sunk into the other material, or displaced one of its atoms. In r²SCAN, PBEsol and RPBE, on the faces, the cell without the guest is magnetic, and the guest can change its moments. The clean Al3Sc parts more easily within itself, so this isn't where the joint would break, and its own atoms may also gain by staying on the other face.", "r²SCAN": 0.8, "PBEsol": 0.79, "RPBE": 0.75}, {"member": "coincidence interface of Al3Sc(111) with hcp Co(0001)"}, {"member": "coincidence interface of Al3Sc(111) with N-terminated wurtzite AlN(000-1)", "note": "In r²SCAN, PBEsol and RPBE, on the faces, the cell without the guest is magnetic, and the guest can change its moments. The clean Al3Sc parts more easily within itself, so this isn't where the joint would break, and its own atoms may also gain by staying on the other face. So its faces are metastable, and the value of a guest that disturbs them is unsure by up to about 0.4 eV. ", "r²SCAN": 0.41, "PBEsol": 0.31, "RPBE": 0.29}, {"member": "metastable form of the coincidence interface of Al3Sc(111) with N-terminated wurtzite AlN(000-1)", "note": "The clean interface is only metastable. In r²SCAN, PBEsol and RPBE, on the faces, the cell without the guest is magnetic, and the guest can change its moments. The clean Al3Sc parts more easily within itself, so this isn't where the joint would break, and its own atoms may also gain by staying on the other face. So its faces are metastable, and the value of a guest that disturbs them is unsure by up to about 1.0 eV. ", "r²SCAN": 0.11, "PBEsol": 0.08, "RPBE": 0.05}, {"member": "coincidence interface of Al3Sc(111) with Ru(0001)", "note": "In PBEsol and RPBE, at the interface, there's no value. Another form or spin state lies over 0.05 eV below r²SCAN's lowest there, in those methods. The clean Al3Sc parts more easily within itself, so this isn't where the joint would break, and its own atoms may also gain by staying on the other face.", "r²SCAN": -0.14}, {"member": "coincidence interface of Al3Sc(111) with Ti-terminated TiN(111)", "note": "In r²SCAN, PBEsol and RPBE, on the faces, the cell without the guest is magnetic, and the guest can change its moments. The clean Al3Sc parts more easily within itself, so this isn't where the joint would break, and its own atoms may also gain by staying on the other face.", "r²SCAN": 0.02, "PBEsol": 0.09, "RPBE": 0.06}, {"member": "coincidence interface of Al3Sc(111) with Ta-terminated WC-type TaN(0001)", "note": "A form on the faces that relaxed about 0.6 eV lower isn't counted, since in it the guest has sunk into the other material, or displaced one of its atoms. In r²SCAN, on the faces, the cell without the guest is magnetic, which may be an artefact. The clean Al3Sc parts more easily within itself, so this isn't where the joint would break, and its own atoms may also gain by staying on the other face.", "r²SCAN": -0.03, "PBEsol": 0.09, "RPBE": 0.05}, {"member": "coincidence interface of Al3Sc(111) with N-terminated TiN(111)", "note": "The clean Al3Sc parts more easily within itself, so this isn't where the joint would break, and its own atoms may also gain by staying on the other face.", "r²SCAN": -0.55, "PBEsol": -0.54, "RPBE": -0.47}, {"member": "coincidence interface of Al3Sc(111) with N-terminated WC-type TaN(0001)", "note": "The clean Al3Sc parts more easily within itself, so this isn't where the joint would break, and its own atoms may also gain by staying on the other face. So its faces are metastable, and the value of a guest that disturbs them is unsure by up to about 1.4 eV.", "r²SCAN": -0.59, "PBEsol": -0.57, "RPBE": -0.5}, {"member": "coincidence interface of Al3Sc(111) with O-terminated α-quartz SiO2(0001)", "note": "A form that counts at the interface moves three or more of the host's atoms by over 0.6 Å in this narrow cell, so its energy may depend on the coverage. Relaxed again without the guest, the host of the form on the Al3Sc ends in another form, 4.27 eV below the clean parted cell in r²SCAN. The guest's energies there count from that host. If it takes that form only once the guest has gone, they're too high by as much. In r²SCAN, PBEsol and RPBE, on the faces, the cell without the guest is magnetic, and the guest can change its moments. The clean Al3Sc parts more easily within itself, so this isn't where the joint would break, and its own atoms may also gain by staying on the other face. So its faces are metastable, and the value of a guest that disturbs them is unsure by up to about 3.8 eV. In this form an Al atom that the guest pushed out lies on the SiO2, as it does in the host from which the form counts. The bare oxygen-rich face is far more reactive than a real one, and the lowest way of pairing its oxygens wasn't searched for.", "r²SCAN": 0.12, "PBEsol": 0.04, "RPBE": 0.1}]}, {"quantity": "change in the ideal work of separation, in eV for each guest, when the interface is parted into two free faces, with the guest on the face of the other material", "methods_and_checks": [{"for": ["coincidence interface of Al3Sc(111) with two sheets of graphene"], "about": "r²SCAN+rVV10 relaxations, from a learned potential's search, with the other methods as single points on those structures, scaled to their own lattices. They're at 0 K, with one guest in a small periodic cell. A guest is kept to its named sort of site, in the bulk too, though it may prefer another. In our tests on 6 cases at interfaces, twice the area moved the lowest segregation energy by 0.04 eV on average (8% of the mean size, and at most 0.11 eV), and the change in the work of separation by 0.07 eV on average (8% of the mean size, and at most 0.18 eV). Harder searches on other potentials found a form over 0.05 eV lower, in the bulk or at the interface, in none of 20 random cases, and on the faces in 4 of 20. None of those tests had a compound wire or SiO2. An added guest in a conducting compound has many forms. This sort missed its lab check, of the sign of a guest's effect on adhesion. With the guest in the lowest form that counted on either face, r²SCAN (in some cases r²SCAN+rVV10) had the right sign in 12 of 13 cases where it lowers a measured adhesion, and in 6 of 11 where it raises one (3 of 11 before we found values on oxides' faces unsound, and stopped counting them). With the guest kept on the wire's face those were 9 of 13 and 9 of 11. Most of the measurements are loose, and a bare face can be far more reactive than a real one."}, {"for": ["coincidence interface of Al3Sc(111) with Si-terminated 3C-SiC(111)", "coincidence interface of Al3Sc(111) with Ti(0001)", "coincidence interface of Al3Sc(111) with N-terminated wurtzite AlN(000-1)", "metastable form of the coincidence interface of Al3Sc(111) with N-terminated wurtzite AlN(000-1)", "coincidence interface of Al3Sc(111) with Ru(0001)", "coincidence interface of Al3Sc(111) with Ti-terminated TiN(111)", "coincidence interface of Al3Sc(111) with Ta-terminated WC-type TaN(0001)", "coincidence interface of Al3Sc(111) with N-terminated TiN(111)", "coincidence interface of Al3Sc(111) with N-terminated WC-type TaN(0001)"], "about": "r²SCAN relaxations, from a learned potential's search, with the other methods as single points on those structures, scaled to their own lattices. They're at 0 K, with one guest in a small periodic cell. A guest is kept to its named sort of site, in the bulk too, though it may prefer another. In our tests on 6 cases at interfaces, twice the area moved the lowest segregation energy by 0.04 eV on average (8% of the mean size, and at most 0.11 eV), and the change in the work of separation by 0.07 eV on average (8% of the mean size, and at most 0.18 eV). Harder searches on other potentials found a form over 0.05 eV lower, in the bulk or at the interface, in none of 20 random cases, and on the faces in 4 of 20. None of those tests had a compound wire or SiO2. An added guest in a conducting compound has many forms. This sort missed its lab check, of the sign of a guest's effect on adhesion. With the guest in the lowest form that counted on either face, r²SCAN (in some cases r²SCAN+rVV10) had the right sign in 12 of 13 cases where it lowers a measured adhesion, and in 6 of 11 where it raises one (3 of 11 before we found values on oxides' faces unsound, and stopped counting them). With the guest kept on the wire's face those were 9 of 13 and 9 of 11. Most of the measurements are loose, and a bare face can be far more reactive than a real one."}, {"for": ["coincidence interface of Al3Sc(111) with hcp Co(0001)"], "about": "A guest is kept to its named sort of site, in the bulk too, though it may prefer another. In our tests on 6 cases at interfaces, twice the area moved the lowest segregation energy by 0.04 eV on average (8% of the mean size, and at most 0.11 eV), and the change in the work of separation by 0.07 eV on average (8% of the mean size, and at most 0.18 eV). Harder searches on other potentials found a form over 0.05 eV lower, in the bulk or at the interface, in none of 20 random cases, and on the faces in 4 of 20. None of those tests had a compound wire or SiO2. An added guest in a conducting compound has many forms. This sort missed its lab check, of the sign of a guest's effect on adhesion. With the guest in the lowest form that counted on either face, r²SCAN (in some cases r²SCAN+rVV10) had the right sign in 12 of 13 cases where it lowers a measured adhesion, and in 6 of 11 where it raises one (3 of 11 before we found values on oxides' faces unsound, and stopped counting them). With the guest kept on the wire's face those were 9 of 13 and 9 of 11. Most of the measurements are loose, and a bare face can be far more reactive than a real one."}], "members": [{"member": "coincidence interface of Al3Sc(111) with two sheets of graphene", "note": "In r²SCAN+rVV10, on the faces, the final single point has forces of up to 0.38 eV/Å, so the form may lie somewhat lower.", "r²SCAN+rVV10": 6.07, "rev-vdW-DF2": 5.87, "RPBE+D4": 5.89}, {"member": "coincidence interface of Al3Sc(111) with Si-terminated 3C-SiC(111)", "note": "In r²SCAN, PBEsol and RPBE, on the faces, the cell without the guest is magnetic, and the guest can change its moments. The clean Al3Sc parts more easily within itself, so this isn't where the joint would break, and its own atoms may also gain by staying on the other face. ", "r²SCAN": 1.03, "PBEsol": 0.13, "RPBE": 0.58}, {"member": "coincidence interface of Al3Sc(111) with Ti(0001)", "note": "A form on the faces that relaxed about 1.2 eV lower isn't counted, since in it the guest has sunk into the other material, or displaced one of its atoms. In r²SCAN, PBEsol and RPBE, on the faces, the cell without the guest is magnetic, and the guest can change its moments. The clean Al3Sc parts more easily within itself, so this isn't where the joint would break, and its own atoms may also gain by staying on the other face.", "r²SCAN": 0.13, "PBEsol": -0.09, "RPBE": -0.02}, {"member": "coincidence interface of Al3Sc(111) with hcp Co(0001)"}, {"member": "coincidence interface of Al3Sc(111) with N-terminated wurtzite AlN(000-1)", "note": "In r²SCAN, PBEsol and RPBE, on the faces, the cell without the guest is magnetic, and the guest can change its moments. The clean Al3Sc parts more easily within itself, so this isn't where the joint would break, and its own atoms may also gain by staying on the other face. So its faces are metastable, and the value of a guest that disturbs them is unsure by up to about 0.4 eV. ", "r²SCAN": -0.71, "PBEsol": -1.79, "RPBE": -1.31}, {"member": "metastable form of the coincidence interface of Al3Sc(111) with N-terminated wurtzite AlN(000-1)", "note": "The clean interface is only metastable. In r²SCAN, PBEsol and RPBE, on the faces, the cell without the guest is magnetic, and the guest can change its moments. The clean Al3Sc parts more easily within itself, so this isn't where the joint would break, and its own atoms may also gain by staying on the other face. So its faces are metastable, and the value of a guest that disturbs them is unsure by up to about 1.0 eV. ", "r²SCAN": -0.35, "PBEsol": -1.44, "RPBE": -0.96}, {"member": "coincidence interface of Al3Sc(111) with Ru(0001)", "note": "In PBEsol and RPBE, at the interface, there's no value. Another form or spin state lies over 0.05 eV below r²SCAN's lowest there, in those methods. The clean Al3Sc parts more easily within itself, so this isn't where the joint would break, and its own atoms may also gain by staying on the other face.", "r²SCAN": -0.72}, {"member": "coincidence interface of Al3Sc(111) with Ti-terminated TiN(111)", "note": "In r²SCAN, PBEsol and RPBE, on the faces, the cell without the guest is magnetic, and the guest can change its moments. The clean Al3Sc parts more easily within itself, so this isn't where the joint would break, and its own atoms may also gain by staying on the other face.", "r²SCAN": -0.2, "PBEsol": -0.12, "RPBE": -0.33}, {"member": "coincidence interface of Al3Sc(111) with Ta-terminated WC-type TaN(0001)", "note": "A form on the faces that relaxed about 0.6 eV lower isn't counted, since in it the guest has sunk into the other material, or displaced one of its atoms. In r²SCAN, on the faces, the cell without the guest is magnetic, which may be an artefact. The clean Al3Sc parts more easily within itself, so this isn't where the joint would break, and its own atoms may also gain by staying on the other face.", "r²SCAN": -0.68, "PBEsol": -0.33, "RPBE": -0.68}, {"member": "coincidence interface of Al3Sc(111) with N-terminated TiN(111)", "note": "The clean Al3Sc parts more easily within itself, so this isn't where the joint would break, and its own atoms may also gain by staying on the other face.", "r²SCAN": -0.76, "PBEsol": -1.69, "RPBE": -0.85}, {"member": "coincidence interface of Al3Sc(111) with N-terminated WC-type TaN(0001)", "note": "The clean Al3Sc parts more easily within itself, so this isn't where the joint would break, and its own atoms may also gain by staying on the other face. So its faces are metastable, and the value of a guest that disturbs them is unsure by up to about 1.4 eV.", "r²SCAN": 0.03, "PBEsol": -0.27, "RPBE": 0.18}]}]}